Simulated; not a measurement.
{"material": "amorphous Hf₀.₅Si₀.₅O₁.₄₅N₀.₃₆ on Si", "family": "amorphous insulators on silicon, germanium and other cubic channels", "design": {"channel": "Si", "host": "Hf", "guest": "Si", "share": 0.5, "nitrogen": 0.2}, "what": "one cell of amorphous Hf₀.₅Si₀.₅O₁.₄₅N₀.₃₆", "formula": "Hf19N14O55Si19", "method": "Quenched from the melt with the learned potential PET-MAD, which also gave the vibrations, and relaxed with its cell in r²SCAN (our DFT code). The gap with vibrations is from one snapshot, so its difference from the gap at rest is noisy. A gap is at Γ. It passes over one filled level for every 20 anions, and up to as many empty ones that are spread over fewer than ten atoms. The optical permittivity is from r²SCAN in VASP.", "check_against_measurements": {"summary": "This method failed its check, against internal photoemission from one group on 12 channels and photoemission from seven groups on silicon. Between channels, a change in the insulator's conduction edge over the channel's valence edge was 0.68 eV off (root mean square), where 0.5 was allowed and predicting no change gives 0.70. A change of insulator was 0.69 eV off for electrons, against 0.64, and 0.87 for holes, against 0.92. Without silica, both were about twice as far off as predicting no change. Against internal photoemission, the conduction edges of insulators other than silica lay 0.5 eV too low on silicon, on average, and 0.5 eV too high on germanium. Barriers for holes were 0.7 eV too high on average, and Al₂O₃'s and HfO₂'s on silicon 0.9 to 2.3 eV too high. Nine of the alloy channels weren't compared, SiGe among them. The channel's gap, which the barrier for electrons subtracts, is unchecked, as are the density, the permittivity and the bonds.", "properties": {}}, "caveats": ["By our own rule, a cell is partly crystallised if its cations' strongest Bragg peak is over half a perfect crystal's. Glassy ones have 0.15 to 0.4 of it, and some lie between.", "The hybrid's gaps of these glasses can miss those of real films by about 2 eV either way. Silica's is 9.9 eV against a measured 8.9 (Afanas'ev and Stesmans, 2000)."], "quench_ps": 13.8, "partly_crystallised": false, "density_g_cm3": 5.877, "optical_permittivity_zz": 3.64, "gap_ev": {"r2scan": 3.894, "hse06": 4.849, "dielectric_dependent_pbe0": 5.815, "dielectric_dependent_pbe0_with_vibrations": 5.893}, "cations": {"Hf": {"anions_around": 6.263, "median_bond_angstrom": 2.153}, "Si": {"anions_around": 4.0, "median_bond_angstrom": 1.666}}, "largest_force_left_ev_angstrom": 0.034, "structure_from_learned_potential": {"lattice_angstrom": [[11.331, 0.0, 0.0], [0.0, 11.331, 0.0], [0.0, 0.0, 11.331]], "sites_fractional": [["Hf", 0.6935, 0.9852, 0.8672], ["O", 0.8877, 0.2365, 0.6085], ["O", 0.8948, 0.2097, 0.9924], ["Hf", 0.2797, 0.2436, 0.1499], ["O", 0.5985, 0.3841, 0.9391], ["O", 0.2926, 0.7329, 0.4453], ["O", 0.4523, 0.2739, 0.1159], ["Si", 0.8861, 0.0847, 0.0716], ["O", 0.7945, 0.2833, 0.3272], ["O", 0.3626, 0.7919, 0.004], ["O", 0.3383, 0.8099, 0.2304], ["O", 0.5187, 0.6648, 0.8889], ["O", 0.2528, 0.0971, 0.6636], ["N", 0.8859, 0.0904, 0.2244], ["Si", 0.7566, 0.1465, 0.2759], ["Hf", 0.9386, 0.6035, 0.5319], ["Si", 0.7466, 0.7878, 0.6685], ["O", 0.1948, 0.7497, 0.811], ["Hf", 0.5561, 0.0617, 0.07], ["Si", 0.5738, 0.312, 0.1866], ["O", 0.9074, 0.7939, 0.1319], ["Hf", 0.7025, 0.4295, 0.4097], ["Si", 0.4798, 0.7972, 0.915], ["Si", 0.6053, 0.2745, 0.8515], ["O", 0.2334, 0.8635, 0.6413], ["O", 0.9509, 0.0223, 0.4979], ["O", 0.7379, 0.2872, 0.7954], ["Si", 0.7589, 0.5238, 0.1084], ["N", 0.5818, 0.8844, 0.9771], ["O", 0.377, 0.4578, 0.9045], ["O", 0.6283, 0.7092, 0.6446], ["N", 0.7739, 0.9962, 0.0267], ["Hf", 0.7288, 0.8268, 0.1063], ["Hf", 0.5756, 0.9249, 0.3731], ["O", 0.5552, 0.7691, 0.4343], ["Si", 0.2796, 0.8689, 0.7861], ["O", 0.0092, 0.0206, 0.0338], ["N", 0.953, 0.6917, 0.3686], ["N", 0.1111, 0.5075, 0.9178], ["Si", 0.1425, 0.0466, 0.0735], ["Hf", 0.1858, 0.1594, 0.8261], ["O", 0.9737, 0.372, 0.1924], ["Hf", 0.3408, 0.5812, 0.5247], ["Hf", 0.0475, 0.7646, 0.2279], ["Si", 0.9645, 0.349, 0.5633], ["Si", 0.1277, 0.7601, 0.683], ["O", 0.1079, 0.6355, 0.6152], ["Hf", 0.0957, 0.0014, 0.614], ["N", 0.9114, 0.428, 0.4433], ["O", 0.3237, 0.2434, 0.3295], ["Si", 0.809, 0.6702, 0.3306], ["Si", 0.6097, 0.6641, 0.5118], ["Hf", 0.0417, 0.0686, 0.3446], ["O", 0.8587, 0.478, 0.0203], ["Si", 0.2953, 0.8496, 0.3628], ["O", 0.8012, 0.5499, 0.2446], ["O", 0.8544, 0.6989, 0.6421], ["O", 0.3889, 0.0116, 0.1087], ["O", 0.8085, 0.0599, 0.7452], ["O", 0.1854, 0.9092, 0.0935], ["N", 0.2094, 0.16, 0.0044], ["O", 0.6557, 0.359, 0.5536], ["N", 0.2592, 0.3063, 0.7513], ["O", 0.7342, 0.9004, 0.5736], ["N", 0.5458, 0.3641, 0.3259], ["O", 0.4006, 0.5503, 0.1128], ["N", 0.7372, 0.6076, 0.4516], ["O", 0.0189, 0.2375, 0.3764], ["O", 0.6035, 0.9332, 0.2036], ["Si", 0.3268, 0.8822, 0.1087], ["N", 0.5042, 0.318, 0.7405], ["O", 0.733, 0.7803, 0.2826], ["Si", 0.4148, 0.3377, 0.3876], ["O", 0.1545, 0.1068, 0.2082], ["O", 0.1073, 0.326, 0.571], ["O", 0.3998, 0.9466, 0.3959], ["O", 0.42, 0.8503, 0.7929], ["O", 0.6879, 0.6413, 0.0631], ["O", 0.1495, 0.889, 0.3398], ["O", 0.0359, 0.0989, 0.7461], ["O", 0.7072, 0.0674, 0.3909], ["O", 0.322, 0.4412, 0.4247], ["O", 0.1684, 0.0935, 0.4702], ["O", 0.0395, 0.3039, 0.8431], ["O", 0.748, 0.8314, 0.8006], ["Hf", 0.2532, 0.2287, 0.5541], ["Hf", 0.0093, 0.3862, 0.0139], ["O", 0.1405, 0.6456, 0.1507], ["N", 0.3097, 0.5126, 0.6845], ["O", 0.0201, 0.8493, 0.666], ["N", 0.5859, 0.1348, 0.9057], ["Hf", 0.8894, 0.2099, 0.8013], ["O", 0.4372, 0.2701, 0.521], ["Hf", 0.2384, 0.5465, 0.0443], ["Hf", 0.783, 0.0695, 0.5685], ["Si", 0.5587, 0.2693, 0.6102], ["Hf", 0.522, 0.5284, 0.9944], ["N", 0.6474, 0.1813, 0.1818], ["O", 0.6205, 0.1414, 0.6042], ["O", 0.192, 0.3891, 0.1111], ["O", 0.6479, 0.4314, 0.1385], ["Hf", 0.1337, 0.4526, 0.7496], ["O", 0.23, 0.9813, 0.8519], ["O", 0.513, 0.5595, 0.5103], ["Si", 0.3756, 0.4018, 0.7695], ["Si", 0.9362, 0.3377, 0.3214], ["O", 0.9633, 0.4593, 0.66]]}, "structure_after_r2scan": {"lattice_angstrom": [[11.156, -0.108, 0.129], [-0.108, 11.13, 0.499], [0.129, 0.499, 11.405]], "sites_fractional": [["Hf", 0.6683, 0.0122, 0.8427], ["O", 0.8985, 0.2293, 0.6177], ["O", 0.8932, 0.2406, 0.9959], ["Hf", 0.2763, 0.2766, 0.1348], ["O", 0.617, 0.3895, 0.9097], ["O", 0.2751, 0.7171, 0.4535], ["O", 0.4557, 0.3188, 0.1036], ["Si", 0.8858, 0.1036, 0.0689], ["O", 0.7907, 0.2832, 0.3201], ["O", 0.3641, 0.7943, 0.016], ["O", 0.3133, 0.7913, 0.2381], ["O", 0.5318, 0.6658, 0.919], ["O", 0.2437, 0.0939, 0.6645], ["N", 0.8769, 0.0893, 0.22], ["Si", 0.7484, 0.1488, 0.2714], ["Hf", 0.9353, 0.6223, 0.5475], ["Si", 0.7175, 0.7909, 0.6636], ["O", 0.2169, 0.7357, 0.8438], ["Hf", 0.5539, 0.0654, 0.0735], ["Si", 0.5793, 0.3284, 0.1788], ["O", 0.9219, 0.8343, 0.1513], ["Hf", 0.7044, 0.4182, 0.4195], ["Si", 0.4943, 0.8009, 0.9342], ["Si", 0.5985, 0.2727, 0.8422], ["O", 0.2399, 0.8562, 0.6647], ["O", 0.9412, 0.0148, 0.5092], ["O", 0.7316, 0.2338, 0.7961], ["Si", 0.7595, 0.5542, 0.1104], ["N", 0.5891, 0.898, 0.9909], ["O", 0.3804, 0.4381, 0.8747], ["O", 0.6252, 0.6742, 0.6564], ["N", 0.7811, 0.0274, 0.9959], ["Hf", 0.7423, 0.859, 0.1134], ["Hf", 0.5969, 0.8937, 0.3868], ["O", 0.5325, 0.716, 0.4514], ["Si", 0.2954, 0.8694, 0.8013], ["O", 0.0185, 0.0574, 0.0256], ["N", 0.9611, 0.6923, 0.3707], ["N", 0.0996, 0.5174, 0.8885], ["Si", 0.1508, 0.0656, 0.0788], ["Hf", 0.1957, 0.1586, 0.8271], ["O", 0.9696, 0.3876, 0.1882], ["Hf", 0.3759, 0.5779, 0.5032], ["Hf", 0.0614, 0.7755, 0.2269], ["Si", 0.9623, 0.353, 0.5589], ["Si", 0.1355, 0.7491, 0.7203], ["O", 0.1006, 0.638, 0.6454], ["Hf", 0.0863, 0.995, 0.6316], ["N", 0.9058, 0.4229, 0.4359], ["O", 0.3291, 0.2493, 0.3114], ["Si", 0.8151, 0.6674, 0.3392], ["Si", 0.6216, 0.627, 0.5284], ["Hf", 0.0409, 0.0656, 0.3513], ["O", 0.8593, 0.5106, 0.023], ["Si", 0.2929, 0.8412, 0.3694], ["O", 0.7849, 0.5521, 0.2556], ["O", 0.8474, 0.7316, 0.6377], ["O", 0.3921, 0.0032, 0.1274], ["O", 0.8199, 0.0374, 0.7307], ["O", 0.18, 0.9193, 0.1035], ["N", 0.2376, 0.1711, 0.0019], ["O", 0.6777, 0.2731, 0.5355], ["N", 0.2645, 0.3049, 0.7231], ["O", 0.695, 0.8928, 0.549], ["N", 0.5555, 0.3693, 0.3179], ["O", 0.3664, 0.5435, 0.0829], ["N", 0.7561, 0.5978, 0.4705], ["O", 0.0167, 0.2349, 0.3701], ["O", 0.6212, 0.9471, 0.2153], ["Si", 0.3218, 0.8791, 0.117], ["N", 0.5132, 0.3155, 0.7175], ["O", 0.7309, 0.7816, 0.3037], ["Si", 0.4246, 0.3249, 0.3808], ["O", 0.15, 0.1244, 0.2062], ["O", 0.1072, 0.3408, 0.5575], ["O", 0.4144, 0.9185, 0.394], ["O", 0.4378, 0.8549, 0.8065], ["O", 0.7197, 0.6891, 0.0765], ["O", 0.1532, 0.8973, 0.3502], ["O", 0.0408, 0.0828, 0.7666], ["O", 0.6969, 0.0691, 0.3932], ["O", 0.3349, 0.4205, 0.4378], ["O", 0.1614, 0.0942, 0.4756], ["O", 0.0456, 0.2972, 0.8298], ["O", 0.6876, 0.8468, 0.7826], ["Hf", 0.248, 0.2338, 0.5458], ["Hf", 0.9965, 0.4002, 0.0086], ["O", 0.1184, 0.6586, 0.1232], ["N", 0.3254, 0.5243, 0.6625], ["O", 0.0275, 0.8404, 0.7191], ["N", 0.546, 0.1391, 0.9076], ["Hf", 0.899, 0.184, 0.8128], ["O", 0.4436, 0.2331, 0.5099], ["Hf", 0.2166, 0.5888, 0.006], ["Hf", 0.7761, 0.0851, 0.5667], ["Si", 0.5537, 0.2277, 0.6104], ["Hf", 0.5006, 0.4994, 0.9805], ["N", 0.6444, 0.1945, 0.1722], ["O", 0.5989, 0.0925, 0.6531], ["O", 0.1708, 0.4069, 0.0828], ["O", 0.6407, 0.4596, 0.1155], ["Hf", 0.1317, 0.4532, 0.7342], ["O", 0.2444, 0.978, 0.8649], ["O", 0.5534, 0.4975, 0.5169], ["Si", 0.3834, 0.3987, 0.7403], ["Si", 0.9336, 0.3407, 0.3176], ["O", 0.9526, 0.4588, 0.6528]]}, "run_times": ["r²SCAN and HSE06 on the channel's crystal in our DFT code (8 atoms): 26 s on 16 vCPUs (Intel Xeon).", "melt, quench and vibrations of the glass with PET-MAD, 6 runs (107 atoms): 2,197 to 2,683 s each on 4 vCPUs (AMD EPYC).", "r²SCAN relaxation of the glass in our DFT code, 6 runs (107 atoms): 166 to 1,080 s each on 16 vCPUs (AMD EPYC, Intel Xeon).", "levels of the glass in our DFT code, once with HSE06 and twice with dielectric-dependent PBE0, 6 runs (107 atoms): 377 to 903 s each on 16 vCPUs (AMD EPYC, Intel Xeon).", "melt and quench of the insulator on the channel with PET-MAD, 10 runs (221 atoms): 871 to 4,599 s each on 16 vCPUs (AMD EPYC).", "r²SCAN relaxation of the stack in our DFT code, 10 runs (221 atoms): 162 to 414 s each on 16 vCPUs (AMD EPYC, Intel Xeon)."]}